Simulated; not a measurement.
{"formula": "MoF5", "space_group": "C2/m", "property": "lattice thermal conductivity", "of": {"temperature_K": 600}, "method": {"name": "the phonons' Boltzmann equation with three-phonon, four-phonon and isotope scattering but none by spins, and wave-like tunnelling between branches, on forces from r²SCAN+U+rVV10", "program": "The DFT code, phono3py 4.13 and FourPhonon 1.3, with our own scripts for the force constants", "known_error": "In our tests near 300 K, some in PBEsol, crystals that were too anharmonic for this method or had imaginary modes came out at 0.3 to 4 times the measured value."}, "notes": ["The forces are those of the ferrimagnetic state that was calculated, at 0 K. Heat that the spins carry is left out, and so is their scattering of phonons. That scattering would lower the lattice's part, above all where the spins are disordered. In our test at 300 K, MnF₂, MnO and MnTe, and NiO and Fe₂O₃ with a U, came out at 0.7 to 1.4 times their measured conductivities, but Cr₂O₃ at 3.4 times.", "An element's sites are numbered in the order in which the structure lists them.", "Wavevectors q are in the reciprocal axes of the conventional cell.", "The remaining notes are on the crystal's structure and ground state.", "r²SCAN+U+rVV10 can choose the wrong magnetic order, or give one to a crystal that really has none.", "A U can give moments to a compound with one d electron that really has none, as it does the metal SrVO₃, and VO₂, whose ions really pair."], "caution": "Some of these results are doubtful; see the notes after them.", "values": {"conductivity_W_per_m_K": null}, "structure": {"cell": {"a": 9.359, "b": 14.082, "c": 4.917, "beta": 98.99}, "sites": [["Mo", "4g", 0, 0.207, 0], ["Mo", "4i", 0.2605, 0, 0.7447], ["F", "4i", 0.1286, 0, 0.4309], ["F", "4i", 0.3427, 0, 0.1045], ["F", "8j", 0.1118, 0.1879, 0.332], ["F", "8j", 0.118, 0.2967, 0.8776], ["F", "8j", 0.1275, 0.1025, 0.8697], ["F", "8j", 0.1249, 0.4058, 0.3631]], "relaxed_in": "r²SCAN+U+rVV10 (U = 2.7 eV on Mo)", "starting_structure": "a calculated one from the Materials Project"}, "ground_state": {"method": "r²SCAN+U+rVV10", "program": "dft", "energy_above_hull_meV_per_atom": 0, "magnetic_order": "ferrimagnetic"}, "notes_on_the_results": {"notes": ["The conductivity isn't settled, since at 600 K the calculated widths of its phonons are on average 29.5% of their frequencies, counting none as over 100%, and we trust this perturbation theory only up to 8%. Without four-phonon scattering, whose calculated rates are unsure once they are so high, the mean width would be 9.6%. The fitted force constants give no imaginary phonon.", "Much of the heat would pass by tunnelling between modes, which this method overestimates in a crystal of weakly bound layers, chains or molecules. The solution itself came to 0.72 W/(m K), as a mean over directions. That and the figures below may be far off, and count as no values. In our tests, crystals that were too anharmonic mostly came out at 0.4 to 0.9 times their measured conductivities, but CuI at 4 times. The force constants were fitted to the forces in 70 randomly displaced supercells, with Born charges found by perturbation theory with PBEsol+U, on the crystal as relaxed in that, with a U of 4.38 eV on Mo.", "By direction, the solution came to 0.71 W/(m K) along a, 0.74 along b and 0.71 along c. The lowest isn't settled, since much of it is tunnelling between modes, which this method overestimates across weakly bound layers or chains. The middle principal value, 0.72, may be too high, since 81% of it is tunnelling between modes, which this method overestimates across weakly bound chains or molecules.", "The heat capacity is 2.90 MJ/(m³ K). In displacements as large as classical thermal motion's, the cubic forces are 26% of the harmonic ones. The strongest bonds set that figure, which says little of a loosely held atom. Over all the modes, most of which carry little heat, the phonons' widths are on average 29.5% of their frequencies, and would be 9.6% without four-phonon scattering. Four-phonon collisions make 46% of the scattering of those that carry the heat.", "Half of the heat is carried by phonons below 32 cm⁻¹, and nine tenths below 539, in a spectrum that reaches 787 and whose widest gap runs from 296 to 476. Half is carried by free paths of over 1.6 nm, in modes that hold 0.66% of the heat capacity. Half is carried by phonons that are faster than 1.7 km/s, and half by those that live longer than 1.00 ps. These medians follow whichever modes still carry the heat, so more scattering can raise them.", "By frequency, in steps of 100 cm⁻¹ from zero, the shares of the heat are 75, 6, 5, 0, 0, 7, 2 and 6%. By branch, counted from the lowest at each wavevector, the first 6 carry 21, 24, 24, 1, 1 and 1%, and the other 66 together 27%.", "These are the 8 modes with the largest shares of the heat on this mesh of 270 wavevectors, each with its number of equivalent wavevectors, its frequency, speed and lifetime, and their joint share: branch 3 at q = (0, 1/3, 0), ×2, 24 cm⁻¹, 2.9 km/s, 2.3 ps, 3.2%; branch 3 at q = (0, 0, 1/9), ×2, 21 cm⁻¹, 2.8 km/s, 2.5 ps, 3.0%; branch 2 at q = (1/5, 1/3, 0), ×4, 22 cm⁻¹, 2.1 km/s, 2.7 ps, 2.9%; branch 3 at q = (1/5, 0, 0), ×2, 23 cm⁻¹, 3.1 km/s, 2.2 ps, 2.9%; branch 3 at q = (0, 1/3, 1/9), ×4, 31 cm⁻¹, 2.6 km/s, 1.7 ps, 2.9%; branch 2 at q = (1/5, 0, 0), ×2, 16 cm⁻¹, 2.1 km/s, 3.9 ps, 2.5%; branch 3 at q = (1/5, 0, −1/9), ×2, 31 cm⁻¹, 2.8 km/s, 2.1 ps, 2.3%; branch 2 at q = (0, 0, 1/9), ×2, 15 cm⁻¹, 1.9 km/s, 4.0 ps, 2.2%. The modes nearest Γ also stand for the longer waves that the mesh misses, so their shares, and those of the lowest frequencies, depend on the mesh. The four-phonon rates are sampled at random, so the lifetime and share of a mode that is scattered mostly that way can be far off.", "It would be 30% higher without four-phonon scattering, the same with one isotope of each element, and the same by relaxation times. Tunnelling between modes gives 83% of it, or 0.60 W/(m K), which is left out of the shares of the heat above. Our own correction for the longest sound waves, which phono3py's mesh samples poorly, gives 3% of the conductivity. In grains of 100 nm, whose walls scatter every phonon, it is 0.71 W/(m K), or 99% as much. That includes 0.60 W/(m K) of tunnelling, which was calculated again with the walls' scattering added to the modes' widths. Of the heat in those grains, tunnelling aside, half is carried below 33 cm⁻¹ and nine tenths below 543, and the lowest three branches carry 68%. Tunnelling isn't calculated again for the mean values without four-phonon scattering and with one isotope of each element, but is held at 0.60 W/(m K).", "By the fitted force constants, the lowest optical mode at Γ is 47 cm⁻¹, with 82% of its kinetic energy on F (42% on F6 and 21% on F5) and 18% on Mo; and the lowest mode of the waves that double the cell, at q = (1/2, 1/2, 0), is 24 cm⁻¹, moving the atoms mostly along c, with 50% of its kinetic energy on F (12% on F3 and 12% on F5) and 50% on Mo (27% on Mo1 and 22% on Mo2). Under 40 cm⁻¹ the fit can be off by tens of cm⁻¹, and can hide a weak instability. A mode can be low because its atoms are heavy, so these shares needn't show which atom is held most loosely.", "At 600 K its phonons are strongly damped. Heat then also shifts their frequencies, which is left out, and can change the value by a third or more.", "A separate calculation of its harmonic spectrum, by frozen waves, found no imaginary mode at its own wavevectors.", "The remaining notes are on the crystal's structure and ground state.", "Its opposed Mo moments are equal, as in an antiferromagnet, and it counts as ferrimagnetic only because no symmetry relates their sites.", "The gap in r²SCAN+U+rVV10 may be too narrow, but a U on Mo or W can also open a gap in a crystal that is really a metal."]}, "run_times": {"this_property": ["Drawing of randomly displaced supercells: 3 s on 4 vCPUs (AMD EPYC).", "r²SCAN+U+rVV10 single point, 74 runs (spin-polarised): from 38 s (96 atoms, 4 k-points) to 4.4 min (120 atoms, 9 k-points) on 16 vCPUs (Intel Xeon), summing to 2.3 h.", "PBEsol+U single point, 4 runs (24 atoms, spin-polarised): from 8 s (12 k-points, light settings) to 14 s (36 k-points) on 4 vCPUs (Intel Xeon), summing to 44 s.", "PBEsol+U search for the lowest filling of the orbitals, 2 runs (24 atoms, spin-polarised, light settings): 12 s (6 k-points) and 2.2 min (9 k-points) on 4 vCPUs (Intel Xeon).", "PBEsol+U relaxation, 3 runs (24 atoms, spin-polarised): from 9 s (24 k-points, 2 steps) to 62 s (36 k-points, 18 steps) on 16 vCPUs (Intel Xeon), summing to 97 s.", "PBEsol+U single point with band energies, 2 runs (24 atoms, 90 k-points, spin-polarised): 44 s (bands at 68 k-points) and 51 s (bands at 39 k-points) on 16 vCPUs (Intel Xeon).", "PBEsol+U DFPT permittivity and Born charges with their ground state (24 atoms, 36 k-points, further k-points of its own for the field's response, spin-polarised): 48 s on 16 vCPUs (AMD EPYC).", "phono3py and FourPhonon, phonon Boltzmann transport with three-phonon scattering and randomly sampled four-phonon processes, after a fit of force constants to given forces (24 atoms, 270 three-phonon q-points): 9.1 min on 16 vCPUs (Intel Xeon).", "Together these used 40 vCPU-hours."]}}